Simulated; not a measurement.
{"formula": "Ca2MgPt4Ge3", "space_group": "P-4m2", "property": "optical response and colour of a metal", "method": {"name": "r²SCAN", "program": "dft", "known_error": "In our tests on 21 metals, its reflectance near 633 nm missed the measured one by 4 percentage points in the median, but by 19 to 28 in copper, TiN and AuAl₂, and in an earlier test by 38 in VN."}, "notes": ["The spectrum is that of independent particles, without local fields or spin–orbit coupling. The free electrons' damping isn't calculated, but taken as 0.1 eV. The transitions between bands are smeared by 0.1 eV, and their lifetimes, which would smooth peaks and dips, are left out.", "A reflectance is a flat surface's at normal incidence, and the colour is that of its mirror reflection in daylight. They and ε are means over polarisations. The film is free-standing and has that mean ε, and the sunlight is AM1.5G. The sphere is far smaller than the wavelength, and a value for a range is a mean over photon energy. The dip is the lowest clear local minimum from 390 to 750 nm, and its place is only rough.", "The lowest plasmon is taken as the first energy at which ε₁ rises through zero with an ε₂ under 2, or under 5 if that zero is sharp. The strongest peak of energy loss can lie far higher. Over 8 eV ε₁ often grazes zero, so the plasmon can be many eV wide, and another zero could have counted. Its energy hasn't been tested against measurement."], "structure": {"cell": {"a": 4.182, "c": 10.791}, "sites": [["Ca", "2g", 0, 0.5, 0.2561], ["Mg", "1a", 0, 0, 0], ["Pt", "1c", 0.5, 0.5, 0.5], ["Pt", "1d", 0, 0, 0.5], ["Pt", "2g", 0, 0.5, 0.8569], ["Ge", "1b", 0.5, 0.5, 0], ["Ge", "2g", 0, 0.5, 0.6313]], "relaxed_in": "r²SCAN", "starting_structure": "a calculated one from the Alexandria database"}, "values": {"unscreened_plasma_energy_of_free_electrons_eV": 4.17, "least_unscreened_plasma_energy_over_polarisations_eV": 3.33, "polarisation_of_plasmon_and_onset": "across c", "lowest_plasmon_eV": 14.32, "interband_onset_eV": null, "reflectance_percent": {"450 nm": 41, "550 nm": 55, "633 nm": 62, "650 nm": 62}, "permittivity_at_633_nm": {"ε1": -9.2, "ε2": 12}, "dip_in_reflectance": {"wavelength_nm": 400, "reflectance_percent": 34}, "interband_ε2": {"0.5 eV": 91, "0.75 eV": 44, "1 eV": 25, "1.25 eV": 23, "1.5 eV": 20, "2 eV": 10, "3 eV": 7.4, "5 eV": 6.2}, "plasmonic_quality_−ε1/ε2_at_633_nm": 0.77, "colour_CIELAB": {"L*": 79, "a*": -1, "b*": 15, "C*": 15}, "sunlight_absorbed_by_an_opaque_piece_percent": 38, "daylight_through_a_10_nm_film_percent": 43, "width_of_hyperbolic_range_eV": 0.0, "absorption_of_a_small_sphere_in_water_um2_per_um3": {"400 to 700 nm": 27, "700 to 1350 nm": 6.5}, "mean_interband_ε2_from_800_to_2500_nm": 36}, "ground_state": {"method": "r²SCAN", "program": "dft", "energy_above_hull_meV_per_atom": 23, "magnetic_order": "none"}, "notes_on_the_results": {"notes": ["The free electrons' plasma energy is 4.17 eV (4.5 across c and 3.3 along c). The plasmon is given for light polarised across c, where the crystal conducts best. That polarisation's ε₁ first rises through zero at 2.55 eV, but with an ε₂ of 7.9 that is too damped to count as a plasmon. The lowest zero that is sharp, or has little loss, is the plasmon at 14.32 eV.", "Up to 8 eV, the mean ε₂ of the transitions between bands has a local peak of 9.1 at 3.4 eV. For light polarised across c, the ε₂ of the transitions between bands is already over 1 at 0.3 eV, the lowest energy that is looked at, so no onset is given. A clear window, in which it stays under 1 just above the plasmon, is looked for only where the plasmon lies under 5 eV.", "At 633 nm, by axis, ε is −4.4 + 11i across c and −19 + 13i along c. Depending on the polarisation, it reflects 54% across c and 79% along c, a contrast of 25 points.", "Between 0.5 and 5 eV, a small sphere of it in water absorbs with its most prominent peak at 2.80 eV, where its cross-section for each volume is 43 μm² per μm³ and ε is −3.0 + 3.7i for the polarisation that absorbs most. By 5 eV that cross-section has risen further, to 63. The sphere's plasmon needs ε₁ near −3.5 and a small ε₂.", "From 5.16 eV to 7.20 eV, ε₁ is negative for one polarisation and positive for another, and that is the widest of several such stretches. But to count as hyperbolic it has to be larger in size than ε₂ in both, and no such range is 0.05 eV wide. Within that stretch it comes nearest at 5.84 eV, where ε is 1.3 + 5.2i across c and −1.3 + 5.8i along c."]}, "run_times": {"this_property": ["r²SCAN single point with independent-particle optics (10 atoms, 324 k-points, 162-point k-mesh for the optics, 162 bands, k·p interpolation between the k-points): 2.0 min on 4 vCPUs (Intel Xeon)."]}}